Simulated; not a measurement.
{"material": "amorphous Zr₀.₆Ga₀.₄O₁.₈ on Si", "family": "amorphous insulators on silicon, germanium and other cubic channels", "design": {"channel": "Si", "host": "Zr", "guest": "Ga", "share": 0.4, "nitrogen": 0}, "what": "one periodic stack of amorphous Zr₀.₆Ga₀.₄O₁.₈ and Si(001), with two interfaces", "formula": "Ga16Zr24O88Si88", "method": "A stack is periodic, with two abrupt interfaces on Si(001), and has no native oxide, interlayer, hydrogen or fixed charge. The insulator has just enough extra anions to take the electrons of the faces' cut bonds. The insulator was melted and quenched between the faces by the learned potential PET-MAD, with every mass set to 25 u, under restraints that keep the channel whole, its back bonds free of anions, the anions apart and the film unpolarised. Then r²SCAN relaxed it for up to about eight steps at one k-point, with the channel's inner planes held, and lined up the two sides by the potentials at their atoms. The insulator's edges are medians over 6 cells of the glass alone, which PET-MAD quenched and r²SCAN relaxed. They are from PBE0 with 1/ε∞ of exact exchange, in one snapshot of PET-MAD's zero-point and 300 K vibrations. The channel's edges are HSE06's at r²SCAN's lattice, with the valence edge raised as spin–orbit coupling raises r²SCAN's. The code is our DFT code, but for the channel's lattice and spin–orbit shift and the glass's ε∞, which are VASP's.", "check_against_measurements": {"summary": "This method failed its check, against internal photoemission from one group on 12 channels and photoemission from seven groups on silicon. Between channels, a change in the insulator's conduction edge over the channel's valence edge was 0.68 eV off (root mean square), where 0.5 was allowed and predicting no change gives 0.70. A change of insulator was 0.69 eV off for electrons, against 0.64, and 0.87 for holes, against 0.92. Without silica, both were about twice as far off as predicting no change. Against internal photoemission, the conduction edges of insulators other than silica lay 0.5 eV too low on silicon, on average, and 0.5 eV too high on germanium. Barriers for holes were 0.7 eV too high on average, and Al₂O₃'s and HfO₂'s on silicon 0.9 to 2.3 eV too high. Nine of the alloy channels weren't compared, SiGe among them. The channel's gap, which the barrier for electrons subtracts, is unchecked, as are the density, the permittivity and the bonds.", "properties": {}}, "caveats": ["The potential feels no long-range field, and it sets where the ions near the interface end up, and so the interface's dipole. Melting eight pairs again in r²SCAN moved their mean barriers by up to 0.7 eV, and the standard errors leave that out.", "A stack has a gap if r²SCAN gives it over 0.3 eV at its one k-point. The others are averaged in, and the mean is unsound if they are the majority.", "By our own rule, a cell is partly crystallised if its cations' strongest Bragg peak is over half a perfect crystal's. Glassy ones have 0.15 to 0.4 of it, and some lie between.", "The hybrid's gaps of these glasses can miss those of real films by about 2 eV either way. Silica's is 9.9 eV against a measured 8.9 (Afanas'ev and Stesmans, 2000)."], "why_null": "On silicon, melts by this potential put the conduction edges of Al₂O₃, AlN and ZrO₂ 0.9 to 1.7 eV below those from internal photoemission, so such melts' barriers are left null where the cations are mostly Al or mostly Zr.", "against_photoemission": "This very pair wasn't compared. In the check's ZrO₂ on Si, the insulator's conduction edge over the channel's valence edge is 0.57 eV below the median of 3 series of measurements (whose values span 1.0 eV), and the barrier for holes is 0.30 eV above the median of 3 series of measurements (whose values span 0.6 eV). This design may miss by another amount.", "this_stack": {"electron_barrier_ev": null, "hole_barrier_ev": null, "r2scan_gap_at_one_k_point_ev": 0.93}, "mean_of_all_stacks": {"electron_barrier_ev": null, "hole_barrier_ev": null, "percent_with_a_gap": 100.0}, "partly_crystallised": false, "strongest_bragg_peak_of_the_cations": 0.336, "mean_atom_of_the_channel_faces": {"bonds_to_insulator_anions": 2.0, "bonds_to_insulator_cations": 0.0, "bonds_along_the_face": 0.0, "share_with_under_four_bonds": 0.0}, "largest_force_left_ev_angstrom": 0.121, "quench_ps": 14.4, "structure_from_learned_potential": {"lattice_angstrom": [[10.88, 0.0, 0.0], [0.0, 10.88, 0.0], [0.0, 0.0, 30.214]], "sites_fractional": [["Si", 0.9861, 0.9668, 0.4514], ["Si", 0.2626, 0.2708, 0.4532], ["Si", 0.9874, 0.4812, 0.452], ["Si", 0.2681, 0.7746, 0.452], ["Si", 0.4817, 0.9778, 0.457], ["Si", 0.777, 0.2779, 0.4488], ["Si", 0.4858, 0.4649, 0.4561], ["Si", 0.7705, 0.77, 0.452], ["Si", 0.1257, 0.3748, 0.4056], ["Si", 0.3768, 0.1248, 0.4104], ["Si", 0.1264, 0.8702, 0.4034], ["Si", 0.3816, 0.6227, 0.412], ["Si", 0.6251, 0.3729, 0.4046], ["Si", 0.8802, 0.1213, 0.4088], ["Si", 0.626, 0.8779, 0.4085], ["Si", 0.8774, 0.6255, 0.4073], ["Si", 0.0008, 0.2474, 0.3612], ["Si", 0.2512, 0.0038, 0.3616], ["Si", 0.9998, 0.7465, 0.3598], ["Si", 0.2536, 0.5037, 0.3625], ["Si", 0.4987, 0.2461, 0.3612], ["Si", 0.7496, 0.0027, 0.3621], ["Si", 0.5019, 0.7485, 0.3631], ["Si", 0.7494, 0.5033, 0.361], ["Si", 0.125, 0.125, 0.3151], ["Si", 0.375, 0.375, 0.3151], ["Si", 0.125, 0.625, 0.3151], ["Si", 0.375, 0.875, 0.3151], ["Si", 0.625, 0.125, 0.3151], ["Si", 0.875, 0.375, 0.3151], ["Si", 0.625, 0.625, 0.3151], ["Si", 0.875, 0.875, 0.3151], ["Si", 0.0, 0.0, 0.2701], ["Si", 0.25, 0.25, 0.2701], ["Si", 0.0, 0.5, 0.2701], ["Si", 0.25, 0.75, 0.2701], ["Si", 0.5, 0.0, 0.2701], ["Si", 0.75, 0.25, 0.2701], ["Si", 0.5, 0.5, 0.2701], ["Si", 0.75, 0.75, 0.2701], ["Si", 0.125, 0.375, 0.225], ["Si", 0.375, 0.125, 0.225], ["Si", 0.125, 0.875, 0.225], ["Si", 0.375, 0.625, 0.225], ["Si", 0.625, 0.375, 0.225], ["Si", 0.875, 0.125, 0.225], ["Si", 0.625, 0.875, 0.225], ["Si", 0.875, 0.625, 0.225], ["Si", 0.0, 0.25, 0.18], ["Si", 0.25, 0.0, 0.18], ["Si", 0.0, 0.75, 0.18], ["Si", 0.25, 0.5, 0.18], ["Si", 0.5, 0.25, 0.18], ["Si", 0.75, 0.0, 0.18], ["Si", 0.5, 0.75, 0.18], ["Si", 0.75, 0.5, 0.18], ["Si", 0.125, 0.125, 0.135], ["Si", 0.375, 0.375, 0.135], ["Si", 0.125, 0.625, 0.135], ["Si", 0.375, 0.875, 0.135], ["Si", 0.625, 0.125, 0.135], ["Si", 0.875, 0.375, 0.135], ["Si", 0.625, 0.625, 0.135], ["Si", 0.875, 0.875, 0.135], ["Si", 0.0072, 0.9966, 0.0881], ["Si", 0.2467, 0.2515, 0.0895], ["Si", 1.0, 0.5028, 0.0889], ["Si", 0.2454, 0.7505, 0.0884], ["Si", 0.5023, 0.0011, 0.0912], ["Si", 0.751, 0.2506, 0.0884], ["Si", 0.5055, 0.4997, 0.0899], ["Si", 0.7511, 0.7459, 0.0899], ["Si", 0.1247, 0.3803, 0.0434], ["Si", 0.3768, 0.1247, 0.0467], ["Si", 0.1226, 0.8681, 0.0375], ["Si", 0.3801, 0.627, 0.0472], ["Si", 0.6326, 0.383, 0.0416], ["Si", 0.8878, 0.1311, 0.0453], ["Si", 0.6292, 0.8766, 0.0475], ["Si", 0.8745, 0.6248, 0.0421], ["Si", 0.986, 0.2755, 0.996], ["Si", 0.2793, 0.9806, 0.0001], ["Si", 0.9632, 0.7634, 0.9905], ["Si", 0.2745, 0.4875, 0.0021], ["Si", 0.4789, 0.275, 0.0043], ["Si", 0.776, 0.9851, 0.0064], ["Si", 0.4852, 0.7724, 0.0035], ["Si", 0.778, 0.4864, 0.9921], ["Zr", 0.8101, 0.0444, 0.7463], ["O", 0.5496, 0.5462, 0.7578], ["O", 0.1293, 0.059, 0.63], ["Zr", 0.0665, 0.5243, 0.8089], ["O", 0.73, 0.7602, 0.879], ["O", 0.99, 0.1523, 0.7019], ["O", 0.0666, 0.2729, 0.8388], ["O", 0.4511, 0.1468, 0.6504], ["O", 0.5428, 0.9453, 0.6141], ["Zr", 0.2902, 0.3544, 0.5492], ["O", 0.952, 0.4088, 0.7721], ["O", 0.747, 0.3816, 0.7129], ["Zr", 0.5862, 0.6239, 0.9036], ["Zr", 0.6657, 0.8939, 0.8338], ["Zr", 0.051, 0.226, 0.6288], ["Zr", 0.0822, 0.2951, 0.7318], ["O", 0.5271, 0.2374, 0.9537], ["O", 0.3688, 0.3867, 0.6148], ["O", 0.6705, 0.1584, 0.5794], ["Ga", 0.3214, 0.0344, 0.7707], ["Ga", 0.7312, 0.2732, 0.6643], ["O", 0.7137, 0.0616, 0.967], ["Zr", 0.4807, 0.0719, 0.5674], ["O", 0.1801, 0.1583, 0.7755], ["O", 0.697, 0.1289, 0.6954], ["O", 0.7011, 0.3395, 0.8005], ["O", 0.6142, 0.3837, 0.6417], ["O", 0.8105, 0.2097, 0.8835], ["O", 0.2126, 0.2381, 0.5025], ["O", 0.6702, 0.0704, 0.7972], ["O", 0.2843, 0.5909, 0.6705], ["O", 0.514, 0.8124, 0.6839], ["O", 0.3048, 0.0404, 0.5627], ["Ga", 0.1738, 0.1585, 0.9206], ["O", 0.0246, 0.4384, 0.6893], ["O", 0.2023, 0.7409, 0.4981], ["O", 0.9134, 0.1457, 0.792], ["O", 0.3315, 0.9018, 0.8142], ["O", 0.8775, 0.8694, 0.4675], ["Zr", 0.1232, 0.0111, 0.5563], ["O", 0.0656, 0.0067, 0.4937], ["O", 0.5263, 0.0178, 0.5063], ["O", 0.3756, 0.1419, 0.8195], ["O", 0.2486, 0.0444, 0.9539], ["O", 0.963, 0.6972, 0.9414], ["O", 0.8509, 0.9436, 0.6188], ["O", 0.8249, 0.8929, 0.802], ["Ga", 0.3724, 0.4839, 0.7618], ["O", 0.7431, 0.5485, 0.9433], ["Zr", 0.6279, 0.7376, 0.7295], ["Ga", 0.3986, 0.7463, 0.8082], ["O", 0.4701, 0.0817, 0.7431], ["Ga", 0.7574, 0.6438, 0.5448], ["O", 0.0458, 0.5297, 0.4982], ["O", 0.2072, 0.492, 0.8532], ["O", 0.1447, 0.0578, 0.8712], ["O", 0.4457, 0.6922, 0.865], ["O", 0.1476, 0.3156, 0.5861], ["Zr", 0.6316, 0.3295, 0.5443], ["O", 0.5545, 0.4636, 0.5039], ["O", 0.3608, 0.3822, 0.47], ["O", 0.0487, 0.2237, 0.9517], ["Zr", 0.9705, 0.7998, 0.7809], ["Zr", 0.8737, 0.304, 0.8332], ["O", 0.4223, 0.3707, 0.8053], ["O", 0.6962, 0.5396, 0.857], ["Ga", 0.5843, 0.4488, 0.7031], ["O", 0.2326, 0.5553, 0.9567], ["O", 0.7762, 0.6286, 0.7656], ["Ga", 0.3421, 0.5536, 0.6158], ["Zr", 0.6624, 0.1414, 0.9118], ["Ga", 0.6748, 0.5093, 0.7986], ["Zr", 0.2571, 0.2899, 0.826], ["O", 0.3736, 0.8757, 0.4645], ["O", 0.8797, 0.3805, 0.4639], ["O", 0.5369, 0.7118, 0.9585], ["O", 0.2675, 0.5437, 0.559], ["O", 0.9149, 0.6854, 0.5556], ["O", 0.6981, 0.9042, 0.723], ["O", 0.6624, 0.5955, 0.6826], ["Zr", 0.1054, 0.6519, 0.5437], ["O", 0.8684, 0.88, 0.9861], ["O", 0.4598, 0.2579, 0.5503], ["O", 0.551, 0.2492, 0.8697], ["O", 0.7106, 0.2446, 0.4956], ["O", 0.0337, 0.6376, 0.7496], ["O", 0.083, 0.9214, 0.8089], ["Zr", 0.8699, 0.6311, 0.8882], ["O", 0.0809, 0.6184, 0.6116], ["O", 0.0793, 0.8404, 0.5734], ["O", 0.9352, 0.4714, 0.8585], ["O", 0.9786, 0.1287, 0.5709], ["Ga", 0.8233, 0.0946, 0.593], ["O", 0.2486, 0.9608, 0.7226], ["Zr", 0.8691, 0.5277, 0.7168], ["O", 0.4304, 0.3815, 0.7122], ["Ga", 0.0619, 0.0977, 0.8173], ["O", 0.8779, 0.3757, 0.9821], ["O", 0.2007, 0.41, 0.7703], ["O", 0.2851, 0.2722, 0.8955], ["Ga", 0.5604, 0.7833, 0.6235], ["O", 0.6043, 0.994, 0.8822], ["O", 0.7216, 0.4891, 0.569], ["Ga", 0.2019, 0.9023, 0.855], ["Zr", 0.109, 0.6239, 0.6751], ["O", 0.076, 0.8108, 0.6658], ["O", 0.5584, 0.7908, 0.7906], ["O", 0.2094, 0.7637, 0.8862], ["Ga", 0.3639, 0.2881, 0.6639], ["O", 0.8602, 0.2417, 0.6296], ["O", 0.9856, 0.6875, 0.8363], ["O", 0.3091, 0.634, 0.7787], ["O", 0.4947, 0.6298, 0.6097], ["Ga", 0.6489, 0.5489, 0.621], ["Zr", 0.2873, 0.6042, 0.8962], ["Zr", 0.0994, 0.9812, 0.6896], ["O", 0.4533, 0.4903, 0.9098], ["Ga", 0.4414, 0.3233, 0.9092], ["O", 0.702, 0.7083, 0.4945], ["Zr", 0.9295, 0.7788, 0.6157], ["Zr", 0.5401, 0.019, 0.6858], ["O", 0.7132, 0.7156, 0.6034], ["Zr", 0.5437, 0.2109, 0.8038], ["O", 0.2011, 0.2643, 0.6811], ["O", 0.9522, 0.9273, 0.731], ["O", 0.3699, 0.373, 0.9889], ["O", 0.3823, 0.8747, 0.9897], ["O", 0.8983, 0.653, 0.6705]]}, "structure_after_r2scan": {"lattice_angstrom": [[10.88, 0.0, 0.0], [0.0, 10.88, 0.0], [0.0, 0.0, 30.214]], "sites_fractional": [["Si", 0.9827, 0.9675, 0.4496], ["Si", 0.2604, 0.2728, 0.45], ["Si", 0.9836, 0.4809, 0.4495], ["Si", 0.2652, 0.7752, 0.4502], ["Si", 0.4776, 0.9784, 0.4549], ["Si", 0.7733, 0.2785, 0.4464], ["Si", 0.4831, 0.4668, 0.453], ["Si", 0.7679, 0.7705, 0.4497], ["Si", 0.1231, 0.3758, 0.4038], ["Si", 0.3749, 0.1253, 0.4094], ["Si", 0.1244, 0.8717, 0.4026], ["Si", 0.3794, 0.6245, 0.4111], ["Si", 0.6226, 0.3737, 0.4029], ["Si", 0.8781, 0.1221, 0.4082], ["Si", 0.6232, 0.8793, 0.4076], ["Si", 0.8757, 0.6265, 0.4062], ["Si", 0.9993, 0.2467, 0.3603], ["Si", 0.2505, 0.0033, 0.3608], ["Si", 0.9995, 0.7467, 0.3591], ["Si", 0.2534, 0.5037, 0.3616], ["Si", 0.4976, 0.2454, 0.3602], ["Si", 0.7492, 0.0023, 0.3614], ["Si", 0.5008, 0.7489, 0.3622], ["Si", 0.7493, 0.5032, 0.3601], ["Si", 0.125, 0.125, 0.3151], ["Si", 0.375, 0.375, 0.3151], ["Si", 0.125, 0.625, 0.3151], ["Si", 0.375, 0.875, 0.3151], ["Si", 0.625, 0.125, 0.3151], ["Si", 0.875, 0.375, 0.3151], ["Si", 0.625, 0.625, 0.3151], ["Si", 0.875, 0.875, 0.3151], ["Si", 0.0, 0.0, 0.2701], ["Si", 0.25, 0.25, 0.2701], ["Si", 0.0, 0.5, 0.2701], ["Si", 0.25, 0.75, 0.2701], ["Si", 0.5, 0.0, 0.2701], ["Si", 0.75, 0.25, 0.2701], ["Si", 0.5, 0.5, 0.2701], ["Si", 0.75, 0.75, 0.2701], ["Si", 0.125, 0.375, 0.225], ["Si", 0.375, 0.125, 0.225], ["Si", 0.125, 0.875, 0.225], ["Si", 0.375, 0.625, 0.225], ["Si", 0.625, 0.375, 0.225], ["Si", 0.875, 0.125, 0.225], ["Si", 0.625, 0.875, 0.225], ["Si", 0.875, 0.625, 0.225], ["Si", 0.0, 0.25, 0.18], ["Si", 0.25, 0.0, 0.18], ["Si", 0.0, 0.75, 0.18], ["Si", 0.25, 0.5, 0.18], ["Si", 0.5, 0.25, 0.18], ["Si", 0.75, 0.0, 0.18], ["Si", 0.5, 0.75, 0.18], ["Si", 0.75, 0.5, 0.18], ["Si", 0.125, 0.125, 0.135], ["Si", 0.375, 0.375, 0.135], ["Si", 0.125, 0.625, 0.135], ["Si", 0.375, 0.875, 0.135], ["Si", 0.625, 0.125, 0.135], ["Si", 0.875, 0.375, 0.135], ["Si", 0.625, 0.625, 0.135], ["Si", 0.875, 0.875, 0.135], ["Si", 0.006, 0.9965, 0.088], ["Si", 0.2453, 0.2513, 0.0898], ["Si", 0.9994, 0.5024, 0.0887], ["Si", 0.2445, 0.7499, 0.0882], ["Si", 0.502, 0.0005, 0.0913], ["Si", 0.7501, 0.2508, 0.0887], ["Si", 0.5037, 0.5008, 0.0901], ["Si", 0.7501, 0.7461, 0.0898], ["Si", 0.1213, 0.3764, 0.0428], ["Si", 0.3706, 0.1203, 0.0474], ["Si", 0.1202, 0.8661, 0.0371], ["Si", 0.3768, 0.6243, 0.0464], ["Si", 0.629, 0.3825, 0.0419], ["Si", 0.8836, 0.1292, 0.0452], ["Si", 0.6264, 0.875, 0.0468], ["Si", 0.8713, 0.6223, 0.0417], ["Si", 0.98, 0.2724, 0.996], ["Si", 0.2758, 0.9772, 0.9995], ["Si", 0.9601, 0.7607, 0.9908], ["Si", 0.2696, 0.4842, 0.0016], ["Si", 0.474, 0.2706, 0.0074], ["Si", 0.7747, 0.9816, 0.0061], ["Si", 0.481, 0.7711, 0.0037], ["Si", 0.7738, 0.4837, 0.9921], ["Zr", 0.783, 0.0439, 0.7482], ["O", 0.5407, 0.5468, 0.7573], ["O", 0.1214, 0.0581, 0.6291], ["Zr", 0.0591, 0.5271, 0.8081], ["O", 0.7173, 0.7625, 0.8796], ["O", 0.99, 0.1596, 0.6985], ["O", 0.0567, 0.2717, 0.8378], ["O", 0.4447, 0.1487, 0.6451], ["O", 0.5345, 0.9424, 0.6097], ["Zr", 0.2842, 0.3545, 0.5461], ["O", 0.9468, 0.411, 0.7715], ["O", 0.7417, 0.3844, 0.7119], ["Zr", 0.5777, 0.6201, 0.9044], ["Zr", 0.6462, 0.8896, 0.8355], ["Zr", 0.045, 0.2248, 0.6269], ["Zr", 0.081, 0.2976, 0.7293], ["O", 0.5206, 0.2286, 0.9569], ["O", 0.3649, 0.389, 0.612], ["O", 0.6635, 0.1594, 0.5775], ["Ga", 0.3064, 0.0284, 0.7688], ["Ga", 0.7251, 0.2729, 0.6638], ["O", 0.7162, 0.0549, 0.9647], ["Zr", 0.4723, 0.0732, 0.565], ["O", 0.1689, 0.1579, 0.7754], ["O", 0.6862, 0.1308, 0.6948], ["O", 0.6925, 0.3461, 0.8006], ["O", 0.6074, 0.3834, 0.642], ["O", 0.7932, 0.2117, 0.8804], ["O", 0.2081, 0.2414, 0.4993], ["O", 0.6452, 0.0723, 0.7945], ["O", 0.2761, 0.5981, 0.6666], ["O", 0.5019, 0.8092, 0.679], ["O", 0.2972, 0.0381, 0.5604], ["Ga", 0.1645, 0.1529, 0.921], ["O", 0.0204, 0.444, 0.6889], ["O", 0.1961, 0.7416, 0.4961], ["O", 0.897, 0.1459, 0.7915], ["O", 0.3131, 0.9001, 0.8137], ["O", 0.8743, 0.8699, 0.4657], ["Zr", 0.1154, 0.0085, 0.5553], ["O", 0.0606, 0.007, 0.4927], ["O", 0.522, 0.0203, 0.5043], ["O", 0.3703, 0.1424, 0.8146], ["O", 0.244, 0.0391, 0.9526], ["O", 0.9587, 0.6964, 0.9406], ["O", 0.8431, 0.943, 0.6157], ["O", 0.8001, 0.8932, 0.801], ["Ga", 0.3647, 0.4812, 0.7621], ["O", 0.7371, 0.5441, 0.9426], ["Zr", 0.6074, 0.7388, 0.7272], ["Ga", 0.3842, 0.7462, 0.8089], ["O", 0.4432, 0.0467, 0.7334], ["Ga", 0.7479, 0.64, 0.5421], ["O", 0.0432, 0.5278, 0.4958], ["O", 0.1978, 0.4893, 0.8524], ["O", 0.1356, 0.0591, 0.8699], ["O", 0.4377, 0.693, 0.8651], ["O", 0.1451, 0.3107, 0.5841], ["Zr", 0.6254, 0.3289, 0.541], ["O", 0.5525, 0.4646, 0.501], ["O", 0.3579, 0.3846, 0.4668], ["O", 0.0382, 0.2191, 0.9507], ["Zr", 0.9485, 0.8004, 0.7797], ["Zr", 0.8658, 0.3072, 0.8323], ["O", 0.4138, 0.3719, 0.8064], ["O", 0.691, 0.5447, 0.856], ["Ga", 0.5781, 0.4489, 0.7028], ["O", 0.2247, 0.5493, 0.9558], ["O", 0.7662, 0.6343, 0.7635], ["Ga", 0.3338, 0.5546, 0.6127], ["Zr", 0.6535, 0.1433, 0.9142], ["Ga", 0.6677, 0.5166, 0.7978], ["Zr", 0.2476, 0.2862, 0.8265], ["O", 0.3706, 0.8758, 0.4635], ["O", 0.8747, 0.382, 0.4619], ["O", 0.5325, 0.7088, 0.9585], ["O", 0.2593, 0.5438, 0.5564], ["O", 0.9058, 0.6813, 0.5529], ["O", 0.6827, 0.902, 0.7198], ["O", 0.6453, 0.5977, 0.6808], ["Zr", 0.0979, 0.6516, 0.5409], ["O", 0.8674, 0.8783, 0.9848], ["O", 0.4529, 0.2585, 0.5469], ["O", 0.5364, 0.2602, 0.8756], ["O", 0.7066, 0.243, 0.4931], ["O", 0.0219, 0.6419, 0.7484], ["O", 0.0582, 0.9206, 0.8106], ["Zr", 0.8618, 0.6319, 0.8884], ["O", 0.0722, 0.6174, 0.6094], ["O", 0.0683, 0.8381, 0.5713], ["O", 0.9292, 0.4726, 0.8581], ["O", 0.9717, 0.1287, 0.5693], ["Ga", 0.8157, 0.0963, 0.5911], ["O", 0.2101, 0.9512, 0.7265], ["Zr", 0.8634, 0.5299, 0.7163], ["O", 0.423, 0.3834, 0.7107], ["Ga", 0.0472, 0.0974, 0.8159], ["O", 0.8723, 0.3725, 0.9808], ["O", 0.1952, 0.4082, 0.7702], ["O", 0.2755, 0.2673, 0.8958], ["Ga", 0.5513, 0.7805, 0.6194], ["O", 0.5898, 0.0055, 0.8798], ["O", 0.7122, 0.4867, 0.5677], ["Ga", 0.1828, 0.9002, 0.8542], ["Zr", 0.1001, 0.6255, 0.6724], ["O", 0.0567, 0.809, 0.6631], ["O", 0.5416, 0.7925, 0.7894], ["O", 0.196, 0.7572, 0.8825], ["Ga", 0.3612, 0.2901, 0.661], ["O", 0.8529, 0.2417, 0.6283], ["O", 0.9701, 0.6876, 0.8347], ["O", 0.2998, 0.6311, 0.7787], ["O", 0.487, 0.6277, 0.6053], ["Ga", 0.6396, 0.5466, 0.6196], ["Zr", 0.278, 0.6014, 0.8956], ["Zr", 0.0757, 0.9785, 0.6882], ["O", 0.4425, 0.4901, 0.9086], ["Ga", 0.4221, 0.3253, 0.9181], ["O", 0.6971, 0.7086, 0.492], ["Zr", 0.9162, 0.7753, 0.6126], ["Zr", 0.532, 0.0149, 0.6802], ["O", 0.7052, 0.7137, 0.6007], ["Zr", 0.5382, 0.2213, 0.8125], ["O", 0.1986, 0.2699, 0.6788], ["O", 0.9301, 0.9308, 0.7309], ["O", 0.3665, 0.3685, 0.9852], ["O", 0.3801, 0.8732, 0.9875], ["O", 0.8859, 0.6462, 0.6673]]}, "definitions": "The barrier for holes is the channel's valence edge less the insulator's, and that for electrons is the insulator's conduction edge less the channel's. By our own rule, the glass's valence edge passes over one filled level for every 20 anions, which in oxides usually puts it 0.2 to 0.7 eV under the highest, and with nitrogen can put it further. Its conduction edge passes over up to as many empty levels that are spread over fewer than ten atoms.", "run_times": ["r²SCAN and HSE06 on the channel's crystal in our DFT code (8 atoms): 26 s on 16 vCPUs (Intel Xeon).", "melt, quench and vibrations of the glass with PET-MAD, 6 runs (112 atoms): 2,018 to 3,136 s each on 4 vCPUs (AMD EPYC).", "r²SCAN relaxation of the glass in our DFT code, 6 runs (112 atoms): 100 to 1,210 s each on 16 vCPUs (AMD EPYC, Intel Xeon).", "levels of the glass in our DFT code, once with HSE06 and twice with dielectric-dependent PBE0, 6 runs (112 atoms): 332 to 694 s each on 16 vCPUs (AMD EPYC, Intel Xeon).", "melt and quench of the insulator on the channel with PET-MAD, 10 runs (216 atoms): 695 to 1,770 s each on 16 vCPUs (AMD EPYC, Intel Xeon).", "r²SCAN relaxation of the stack in our DFT code, 10 runs (216 atoms): 104 to 413 s each on 16 vCPUs (AMD EPYC, Intel Xeon)."]}